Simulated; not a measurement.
{"formula": "Ca4SiSb", "space_group": "P4/mmm", "property": "relaxed structure and formation energy", "method": {"name": "r²SCAN", "program": "dft", "known_error": "On alloys and other crystals with few anions or none in our tests, it missed measured formation enthalpies by 0.05 eV per atom and volumes by 1.5% on average. Its competing phases and elements may have used any of our builds. Put on one zero, their energies agreed within 0.13 meV per atom in nine of ten, but about one magnetic run in fifty ended in another state."}, "notes": ["A learned potential took the relaxation's first steps, and DFT finished it. No distortion of lower symmetry was looked for, except any that an order of spins or orbitals brings, so the crystal may be unstable against one.", "The values with spin–orbit coupling rest on a further run, with no atom moved. All the others leave it out.", "The hull is built from a list of measured and predicted phases of these elements, in the same method. Most of those were relaxed by a learned potential and then loosely by DFT, which in a few left the potential's cell as it was.", "The states at the Fermi level are averaged over about 0.1 eV.", "The formation energy is relative to fcc Ca, diamond Si and rhombohedral Sb.", "Our list of phases has no other structure of this formula, so none was compared."], "structure": {"cell": {"a": 5.12, "c": 7.312}, "sites": [["Ca", "4i", 0, 0.5, 0.2323], ["Si", "1a", 0, 0, 0], ["Sb", "1d", 0.5, 0.5, 0.5]], "relaxed_in": "r²SCAN", "before_relaxation": {"source": "a guess, made by putting other elements into a known structure and scaling its cell", "space_group": "P4/mmm", "cell": {"a": 5.139, "c": 7.256}, "sites": [["Ca", "4i", 0, 0.5, 0.2455], ["Si", "1a", 0, 0, 0], ["Sb", "1d", 0.5, 0.5, 0.5]]}}, "values": {"formation_energy_eV_per_atom": -0.782, "energy_above_hull_meV_per_atom": 22, "cohesive_energy_eV_per_atom": 3.37, "band_gap_eV": 0.0, "states_at_fermi_level_per_eV_per_atom": 0.44, "unenhanced_sommerfeld_coefficient_mJ_per_K2_per_mol_of_atoms": 1.04, "density_g_per_cm3": 2.69, "volume_Å3_per_atom": 31.95, "magnetic_order": "none", "formation_energy_with_spin_orbit_eV_per_atom": -0.781, "band_gap_with_spin_orbit_eV": 0.0, "states_at_fermi_level_with_spin_orbit_per_eV_per_atom": 0.44, "dimensions_of_bonding": 3, "is_polar": false, "nearest_neighbours_Å": {"Ca–Si": 3.07, "Ca–Sb": 3.22}, "neighbours": {"Ca": "2 Si at 3.07 Å, 2 Sb at 3.22 Å and 6 Ca (1 at 3.40, 4 at 3.62 and 1 at 3.92 Å)", "Si": "8 Ca at 3.07 Å [cube]", "Sb": "8 Ca at 3.22 Å [cube]"}, "lowest_mixture_of_other_formulas": [{"formula": "Ca2Sb", "space_group": "I4/mmm", "share_of_atoms": 0.5, "formation_energy_eV_per_atom": -1.063, "structure_is_from": "the Materials Project"}, {"formula": "Ca2Si", "space_group": "Pnma", "share_of_atoms": 0.5, "formation_energy_eV_per_atom": -0.544, "structure_is_from": "the Materials Project"}], "energy_above_that_mixture_meV_per_atom": 22}, "notes_on_the_results": {"notes": ["No lower state came from starting with parallel or opposed spins. The relaxation ended with a net 0.13 μB in its cell of 6 atoms, which counts as only a trace, so the final run had no spin."]}, "run_times": {"relaxation_and_ground_state": ["The learned potential PET-MAD, first guess at the structure, which DFT may not use (6 atoms): 11 s on 4 vCPUs (AMD EPYC).", "r²SCAN single point, 11 runs: from 7 s (6 atoms, 200 k-points, light settings) to 25 s (12 atoms, 100 k-points, spin-polarised, light settings) on 4 vCPUs (AMD EPYC), summing to 2.5 min.", "r²SCAN relaxation (6 atoms, 192 k-points, spin-polarised, 4 steps): 12 s on 16 vCPUs (AMD EPYC).", "r²SCAN single point with band energies (6 atoms, 256 k-points, bands at 138 k-points): 16 s on 4 vCPUs (AMD EPYC).", "r²SCAN single point with density of states (6 atoms, 108 k-points, 864-point k-mesh for the density of states): 12 s on 4 vCPUs (AMD EPYC).", "r²SCAN+SOC single point with density of states (6 atoms, 108 k-points, 864-point k-mesh for the density of states): 15 s on 16 vCPUs (AMD EPYC).", "Together these used 20 vCPU-minutes."]}}